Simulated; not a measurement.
{"formula": "LaSiO3F", "space_group": "P-62c", "property": "surface energy and band edges", "of": {"face": "(1 1 -2 2)", "terminations": ["O, with Si (out of SiOF) at 1.40 Å, O at 1.50 Å, half a plane of O at 2.05 Å and O at 2.42 Å beneath it as cut", "half a plane of O, with F at 0.23 Å, OF (out of SiOF) at 0.68 Å, O at 0.88 Å, F at 1.12 Å, Si at 1.21 Å, LaO at 1.52 Å, Si at 1.63 Å, 2 La at 1.73 Å and O at 2.19 Å beneath it as cut"]}, "method": {"name": "r²SCAN on a slab", "program": "dft"}, "notes": ["The cut isn't flat, but goes round some atoms.", "The cut breaks 13.8 La–O (2.48 to 2.91 Å) and 3.8 La–F (2.43 to 2.52 Å) bonds per nm², for the two new faces together.", "The slab's two sides differ, so its energy and stress are their means, and any pair of numbers is in the order of the terminations.", "The slab is bare and stoichiometric. A learned potential (PET-OMat) chose its cut and starting positions, from which r²SCAN relaxed it, with its middle held.", "The remaining notes are on the crystal's structure and ground state.", "The gap in r²SCAN is typically 20 to 30% too narrow, by our tests."], "caution": "Some of these results are doubtful; see the notes after them.", "values": {"mean_surface_energy_J_per_m2": null, "ionisation_energy_eV": null, "electron_affinity_eV": null}, "structure": {"cell": {"a": 7.082, "c": 10.892}, "sites": [["La", "6g", 0.3558, 0, 0], ["Si", "6h", 0.0468, 0.7751, 0.25], ["O", "6h", 0.2351, 0.0414, 0.25], ["O", "12i", 0.0772, 0.6815, 0.1232], ["F", "2a", 0, 0, 0], ["F", "4f", "1/3", "2/3", 0.5749]], "relaxed_in": "r²SCAN", "starting_structure": "a measured one from the Crystallography Open Database", "slab": {"atoms": 216, "thickness_A": 17.8, "surface_cell": {"a": 12.27, "b": 12.99, "gamma": 90.0}}}, "ground_state": {"method": "r²SCAN", "program": "dft", "energy_above_hull_meV_per_atom": 0, "magnetic_order": "none"}, "notes_on_the_results": {"notes": ["More than 3.5 Å below the face, neighbouring atoms move 0.5 Å against each other as the slab relaxes, so it may no longer be a piece of this crystal. So its figures are unreliable, and none is given as a value."], "on_the_method": {"known_error": "None applies, since it gives no value."}}, "run_times": {"this_property": ["The learned potential PET-OMat, first guess at the structure, which DFT may not use (36 atoms): 10 s on 4 vCPUs (Intel Xeon).", "The learned potential PET-OMat, screening and relaxations of candidate slabs, 6 runs: from 17 s (at most 128 atoms) to 13 min (at most 200 atoms, 7 faces) on 16 vCPUs, summing to 32 min.", "r²SCAN relaxation in a fixed cell (72 atoms, 6 k-points, cell with vacuum, 7 steps): 3.2 min on 4 vCPUs (Intel Xeon 6975P-C).", "r²SCAN relaxation in a fixed cell (144 atoms, 4 k-points, cell with vacuum, 7 steps): 9 s on one H100 GPU.", "r²SCAN single point, 4 runs: from 22 s (36 atoms, 24 k-points) to 2.0 min (36 atoms, 36 k-points) on 4 vCPUs (AMD EPYC), summing to 3.5 min.", "r²SCAN single point (144 atoms, 4 k-points, cell with vacuum): 64 s on 16 vCPUs (AMD EPYC).", "r²SCAN relaxation in a fixed cell, 4 runs (cell with vacuum): from 63 s (108 atoms, 6 k-points, 8 steps) to 4.5 min (216 atoms, 4 k-points, 7 steps) on 16 vCPUs (AMD EPYC), summing to 9.8 min.", "r²SCAN single point, 18 runs: from 17 s (108 atoms, 2 k-points, cell with vacuum) to 13 min (180 atoms, 32 k-points, cell with vacuum) on 16 vCPUs (AMD EPYC), summing to 64 min.", "r²SCAN single point (36 atoms, 30 k-points): 45 s on 4 vCPUs (AMD EPYC).", "r²SCAN single point with band energies, 3 runs (cell with vacuum): from 97 s (108 atoms, 6 k-points, bands at 14 k-points) to 7.8 min (216 atoms, 4 k-points, bands at 12 k-points) on 16 vCPUs (AMD EPYC), summing to 15 min.", "r²SCAN single point with band energies (36 atoms, 18 k-points, bands at 1 k-point): 15 s on 4 vCPUs (AMD EPYC).", "HSE06 single point (36 atoms, 18 k-points): 26 s on 16 vCPUs (AMD EPYC).", "HSE06 single point, 2 runs (cell with vacuum): 85 s (72 atoms, 4 k-points) and 87 s (108 atoms, 2 k-points) on 16 vCPUs (AMD EPYC).", "Together these used 34 vCPU-hours and 9 s of an H100.", "These runs were for 7 cuts of its faces together."]}}